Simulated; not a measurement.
{"formula": "TlSn(SO4)2", "space_group": "R-3", "property": "electric field gradients and quadrupole couplings", "method": {"name": "r²SCAN", "program": "dft", "known_error": "In our tests on 74 crystals, none a known magnet or with a U, 83 quadrupole couplings lay typically 10% from the measured ones, but small ones can be far off, and in four salts with nearly degenerate d orbitals Fe's Mössbauer splittings were mostly 1.6 to 3 times too large."}, "notes": ["The gradients are for atoms at rest. Vzz is the tensor's principal value of largest size. A coupling is the size of eQVzz/h, for the isotope's tabulated quadrupole moment Q (Stone, IAEA, INDC(NDS)-0833, 2021). A site's number counts its element's sites in the structure's order.", "Spin–orbit coupling is left out, which can move the gradients at and beside Tl and Sn. In our tests it moved some heavy elements' by next to nothing, and Bi's in Bi₂Se₃ by over half.", "We haven't compared a gradient at Tl with measurement, so the known error doesn't cover it.", "The gradients are those of the magnetic state, whose order, uneven filling of the orbitals or slight distortion can give a site a gradient or an asymmetry that the structure's symmetry forbids. Where it makes a site's atoms differ, the largest is given. An NQR line leaves out the hyperfine field of that order, which would split it.", "The remaining notes are on the crystal's structure and ground state.", "r²SCAN can choose the wrong magnetic order, or give one to a crystal that really has none."], "caution": "The crystal's structure or ground state is in some doubt; see the notes after the results.", "values": {"sites": {"Tl": {"Vzz_1e21_V_per_m2": 6.38, "asymmetry": 0.0}, "Sn": {"Vzz_1e21_V_per_m2": -1.37, "asymmetry": 0.0}, "S": {"Vzz_1e21_V_per_m2": -2.66, "asymmetry": 0.0, "isotope": "33S", "quadrupole_coupling_size_MHz": 4.47, "highest_NQR_line_MHz": 2.23}, "O1": {"Vzz_1e21_V_per_m2": 12.5, "asymmetry": 0.0, "Vzz_axis": "along c (towards a neighbouring S)", "isotope": "17O", "quadrupole_coupling_size_MHz": 7.74, "highest_NQR_line_MHz": 2.32}, "O2": {"Vzz_1e21_V_per_m2": 14.4, "asymmetry": 0.31, "Vzz_axis": "towards a neighbouring S", "isotope": "17O", "quadrupole_coupling_size_MHz": 8.89, "highest_NQR_line_MHz": 2.62}}}, "structure": {"cell": {"a": 5.005, "c": 24.839}, "sites": [["Tl", "3a", 0, 0, 0], ["Sn", "3b", 0, 0, 0.5], ["S", "6c", 0, 0, 0.2413], ["O", "6c", 0, 0, 0.2998], ["O", "18f", 0.0049, 0.2831, 0.2206]], "relaxed_in": "r²SCAN", "starting_structure": "a calculated one from the Alexandria database"}, "ground_state": {"method": "r²SCAN", "program": "dft", "energy_above_hull_meV_per_atom": 62, "magnetic_order": "antiferromagnetic", "kind_of_order_is_decided_in_this_method": false}, "notes_on_the_results": {"notes": ["By Löwdin's projections, O1's p orbital along the axis of Vzz holds 1.44 electrons, and the two across it 1.75 each on average; O2's p orbital along the axis of Vzz holds 1.42 electrons, and the two across it 1.78 each on average. These counts move charge from anions to cations, so they compare only between sites with like neighbours, and to about 0.03 electron. In our tests such counts followed large changes of a gradient, but not always those of about 10%.", "The remaining notes are on the crystal's structure and ground state.", "The magnetic order is undecided, since the lowest states are too close to rank with confidence.", "The gap depends on the order: in r²SCAN and on the same k-points, another state, with a net moment of 1.0 μB per formula unit, has a gap that is 0.14 eV narrower.", "Where a spin is spread over several atoms, as here, the gap in r²SCAN was typically about half of HSE06's in our tests."]}, "run_times": {"this_property": ["r²SCAN single point with electric field gradients (24 atoms, 128 k-points, spin-polarised): 37 s on 16 vCPUs (Intel Xeon).", "r²SCAN single point (24 atoms, 128 k-points, spin-polarised): 32 s on 16 vCPUs (Intel Xeon).", "Together these used 18 vCPU-minutes."]}}